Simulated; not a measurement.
{"formula": "Zn", "space_group": "P6_3/mmc", "property": "relaxed structure and ground state", "method": {"name": "rVV10", "program": "VASP 6.6.1", "in_general": "The crystal is relaxed with density functional theory in VASP, a plane-wave PAW code, using rVV10, a nonlocal van der Waals functional, with spin. DFT starts from a learned potential's guess (PET-MAD or PET-OMat) where that lies near the starting structure, and from the starting structure too where the guess goes far. A few collinear magnetic orders are tried wherever a moment survives, and the relaxation keeps the starting symmetry unless such an order lowers it. All this is at 0 K, for perfectly ordered crystals, without zero-point energy, spin–orbit coupling or a Hubbard U. VASP gives the energies, forces and stresses, and our own optimiser moves the atoms and the cell, with the stress corrected for the finite cutoff."}, "values": {"volume_Å3_per_atom": 15.94, "density_g_per_cm3": 6.81, "formation_energy_eV_per_atom": 0.0, "band_gap_eV": 0.0, "magnetic_order": "none"}, "structure": {"cell": {"a": 2.631, "c": 5.319}, "sites": [["Zn", "2c", "1/3", "2/3", 0.25]], "relaxed_in": "rVV10", "starting_structure": "a measured one from the Crystallography Open Database", "before_relaxation": {"space_group": "P6_3/mmc", "cell": {"a": 2.665, "c": 4.947}, "sites": [["Zn", "2c", "1/3", "2/3", 0.25]]}}, "measured": ["Measured at an unlisted temperature: a = 2.665 Å and c = 4.947 Å (Wyckoff, Crystal Structures, volume 1, 1963; COD 9008522). The relaxed volume is 4.8% larger."], "notes_on_the_results": {"notes": ["Relaxed Zn: space group P6_3/mmc, 2 atoms in the primitive cell, 15.94 Å³ per atom, 6.81 g/cm³", "Neighbours: Zn has 12 Zn (6 at 2.63 and 6 at 3.06 Å) [distorted anticuboctahedron].", "DFT ends in this structure both from the starting structure and from a learned potential's guess.", "Formation energy: 0.000 eV per atom, from hcp Zn (space group P6_3/mmc).", "Magnetism: no moments. No lower state came from starting with parallel spins.", "Band gap (rVV10): none, so it is a metal. The density of states at the Fermi level, averaged over about 0.1 eV, is 0.20 per eV per atom."]}, "run_times": {"this_calculation": ["VASP, rVV10 single point, 4 runs (2 atoms, light settings): from 9 s (196 k-points, spin-polarised) to 22 s (1,568 k-points, spin-polarised) on 16 vCPUs (Intel Xeon), summing to 56 s.", "The learned potential PET-OMat, finite-difference Hessian to precondition DFT's relaxation, 7 runs (2 atoms): 8 to 10 s each on 4 vCPUs (AMD EPYC), summing to 61 s.", "VASP, rVV10 relaxation, 7 runs (2 atoms): from 38 s (1,800 k-points, 4 steps) to 73 s (2,025 k-points, 5 steps) on 16 vCPUs, summing to 6.1 min.", "VASP, rVV10 single point with band energies (2 atoms, 1,800 k-points, bands at 272 k-points): 25 s on 16 vCPUs (Intel Xeon).", "Together these used 2.0 vCPU-hours."]}}